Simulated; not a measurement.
{"formula": "Cs3Cu2I5", "space_group": "Pnma", "property": "formation and cohesive energy", "units": {"formation energy": "eV per atom", "cohesive energy": "eV per atom"}, "notes": ["The measured volume is a single paper's, mostly at room temperature, and other papers' can differ from it by 1 or 2%.", "These energies are for 0 K, without zero-point motion, and without spin–orbit coupling unless their method names it.", "The starting structure is a measured one from the Crystallography Open Database, with 40 atoms in the primitive cell.", "A method without structure_from relaxed the crystal itself. Its time sums all of its runs on this crystal, with any search of magnetic orders. A method with structure_from starts from that ground state, whose runs its time leaves out, and so does one with relaxed_again_from, which then relaxes the crystal by its own method. Runs on elements and free atoms, which many crystals share, are mostly left out too. Machines differ, so like runs' times can differ severalfold. K-points are counted before symmetry."], "caution": "Some of these results are doubtful; see the notes after them.", "calculated": {"the local density approximation": [{"method": "LDA", "program": "our DFT code", "notes": ["Its PAW files were made for PBE, and in tests two programs' LDA formation energies typically differed by 0.01 eV per atom, and by 0.02 in oxides."], "caution": "Some of these results are doubtful; see the notes after them.", "values": {"formation energy": -1.006}, "volume_above_measured_percent": -11.1, "vCPU_hours": 0.55, "longest_run": "Our DFT code, LDA single point (40 atoms, 8 k-points, spin-polarised): 48 s on 4 vCPUs (AMD EPYC)"}], "GGAs": [{"method": "AM05", "program": "VASP 6.6.1", "values": {"formation energy": -0.978}, "volume_above_measured_percent": 4.4}, {"method": "BLYP", "program": "our DFT code", "caution": "Some of these results are doubtful; see the notes after them.", "values": {"formation energy": -1.082}, "volume_above_measured_percent": 22.2, "vCPU_hours": 1.3, "longest_run": "Our DFT code, BLYP relaxation (40 atoms, 8 k-points, 11 steps): 2.4 min on 16 vCPUs (Intel Xeon)"}, {"method": "PBE", "program": "VASP 6.6.1", "values": {"formation energy": -1.02}, "volume_above_measured_percent": 7.7}, {"method": "PBE", "program": "our DFT code", "values": {"formation energy": -1.019}, "volume_above_measured_percent": 7.6, "vCPU_hours": 0.86, "longest_run": "Our DFT code, PBE single point with band energies (40 atoms, 8 k-points, bands at 42 k-points): 51 s on 16 vCPUs (AMD EPYC)"}, {"method": "PBEsol", "program": "our DFT code", "values": {"formation energy": -0.994}, "volume_above_measured_percent": -3.8, "vCPU_hours": 0.75, "longest_run": "Our DFT code, PBEsol single point (40 atoms, 8 k-points, spin-polarised): 46 s on 16 vCPUs (Intel Xeon)"}, {"method": "PBEsol", "program": "VASP 6.6.1", "values": {"formation energy": -0.996}, "volume_above_measured_percent": -3.8}, {"method": "revPBE", "program": "our DFT code", "caution": "Some of these results are doubtful; see the notes after them.", "values": {"formation energy": -1.018}, "volume_above_measured_percent": 21.9, "vCPU_hours": 1.2, "longest_run": "Our DFT code, revPBE relaxation (40 atoms, 8 k-points, 10 steps): 70 s on 16 vCPUs (AMD EPYC)"}, {"method": "RPBE", "program": "our DFT code", "caution": "Some of these results are doubtful; see the notes after them.", "values": {"formation energy": -1.024}, "volume_above_measured_percent": 24.4, "vCPU_hours": 1.1, "longest_run": "Our DFT code, RPBE relaxation (40 atoms, 8 k-points, 10 steps): 93 s on 16 vCPUs (Intel Xeon)"}], "GGAs with dispersion forces": [{"method": "BEEF-vdW", "program": "VASP 6.6.1", "values": {"formation energy": -1.069}, "volume_above_measured_percent": 11.2}, {"method": "optB86b-vdW", "program": "VASP 6.6.1", "values": {"formation energy": -1.042}, "volume_above_measured_percent": -3.0}, {"method": "optB88-vdW", "program": "VASP 6.6.1", "values": {"formation energy": -1.078}, "volume_above_measured_percent": -1.7}, {"method": "PBE+D3", "program": "our DFT code", "values": {"formation energy": -0.975}, "volume_above_measured_percent": -2.1, "vCPU_hours": 0.68, "longest_run": "Our DFT code, PBE+D3 single point with band energies (40 atoms, 8 k-points, bands at 42 k-points): 52 s on 16 vCPUs (AMD EPYC)"}, {"method": "rev-vdW-DF2", "program": "VASP 6.6.1", "values": {"formation energy": -1.032}, "volume_above_measured_percent": -2.3}, {"method": "revPBE+D3", "program": "our DFT code", "values": {"formation energy": -0.918}, "volume_above_measured_percent": -0.6, "vCPU_hours": 1.0, "longest_run": "Our DFT code, revPBE+D3 single point with band energies (40 atoms, 8 k-points, bands at 42 k-points): 82 s on 16 vCPUs (Intel Xeon)"}, {"method": "rVV10", "program": "VASP 6.6.1", "values": {"formation energy": -1.021}, "volume_above_measured_percent": -1.7}, {"method": "vdW-DF-cx", "program": "VASP 6.6.1", "values": {"formation energy": -1.026}, "volume_above_measured_percent": -3.8}, {"method": "vdW-DF2", "program": "VASP 6.6.1", "values": {"formation energy": -1.109}, "volume_above_measured_percent": 9.4}, {"method": "vdW-DF3-opt2", "program": "VASP 6.6.1", "values": {"formation energy": -1.03}, "volume_above_measured_percent": -3.9}], "meta-GGAs": [{"method": "LAK", "program": "VASP 6.6.1", "values": {"formation energy": -1.169}, "volume_above_measured_percent": 3.5}, {"method": "MS2", "program": "VASP 6.6.1", "values": {"formation energy": -1.034}, "volume_above_measured_percent": 1.7}, {"method": "revTPSS", "program": "VASP 6.6.1", "notes": ["In our tests this functional took one or more elements, which it isn't run on, to energies that seem too low by over 0.1 eV per atom. A compound could do the same."], "caution": "Some of these results are doubtful; see the notes after them.", "values": {"formation energy": -1.009}, "volume_above_measured_percent": 3.0}, {"method": "r²SCAN", "program": "our DFT code", "values": {"formation energy": -1.174, "cohesive energy": 2.79}, "volume_above_measured_percent": 2.6, "vCPU_hours": 1.0, "longest_run": "Our DFT code, r²SCAN single point with band energies (40 atoms, 8 k-points, bands at 42 k-points): 76 s on 16 vCPUs (AMD EPYC)"}, {"method": "r²SCAN", "program": "VASP 6.6.1", "values": {"formation energy": -1.175, "cohesive energy": 2.78}, "volume_above_measured_percent": 2.5}, {"method": "r²SCAN+D3", "program": "our DFT code", "values": {"formation energy": -1.151}, "volume_above_measured_percent": -1.5, "vCPU_hours": 1.2, "longest_run": "Our DFT code, r²SCAN+D3 relaxation (40 atoms, 8 k-points, 6 steps): 1.8 min on 16 vCPUs (AMD EPYC)"}, {"method": "r²SCAN+D4", "program": "our DFT code", "values": {"formation energy": -1.147}, "volume_above_measured_percent": -0.1, "vCPU_hours": 1.4, "longest_run": "Our DFT code, r²SCAN+D4 single point with band energies (40 atoms, 8 k-points, bands at 42 k-points): 2.1 min on 16 vCPUs (Intel Xeon)"}, {"method": "r²SCAN+rVV10", "program": "our DFT code", "values": {"formation energy": -1.163, "cohesive energy": 2.95}, "volume_above_measured_percent": -3.0, "vCPU_hours": 1.7, "longest_run": "Our DFT code, r²SCAN+rVV10 single point (40 atoms, 8 k-points, spin-polarised): 2.8 min on 16 vCPUs (AMD EPYC)"}, {"method": "r²SCAN-L", "program": "VASP 6.6.1", "notes": ["In our tests this functional took one or more elements, which it isn't run on, to energies that seem too low by over 0.1 eV per atom. A compound could do the same."], "values": {"formation energy": -1.123}, "volume_above_measured_percent": 1.4}, {"method": "SCAN", "program": "VASP 6.6.1", "values": {"formation energy": -1.133}, "volume_above_measured_percent": 1.0}, {"method": "r²SCAN+rVV10, corrected for spin–orbit coupling", "program": "our DFT code", "structure_from": "r²SCAN+rVV10", "spin_orbit_shift_from": {"formation energy": "r²SCAN+rVV10+SOC in our DFT code"}, "values": {"formation energy": -1.15}, "vCPU_hours": 0.39, "longest_run": "Our DFT code, r²SCAN+rVV10+SOC single point with band energies (40 atoms, 4 k-points, bands at 9 k-points): 87 s on 16 vCPUs (AMD EPYC)"}, {"method": "r²SCAN, corrected for spin–orbit coupling", "program": "our DFT code", "structure_from": "r²SCAN", "spin_orbit_shift_from": {"formation energy": "r²SCAN+SOC in our DFT code"}, "values": {"formation energy": -1.161}, "vCPU_hours": 0.52, "longest_run": "Our DFT code, r²SCAN+SOC single point with band energies (40 atoms, 4 k-points, bands at 9 k-points): 2.0 min on 16 vCPUs (AMD EPYC)"}], "hybrid functionals": [{"method": "B3LYP", "program": "our DFT code", "values": {"formation energy": -1.236}, "volume_above_measured_percent": 16.0, "vCPU_hours": 4.7, "longest_run": "Our DFT code, B3LYP relaxation (40 atoms, 4 k-points, 7 steps): 5.5 min on 32 vCPUs (AMD EPYC)"}, {"method": "HSE06", "program": "our DFT code", "values": {"formation energy": -1.188}, "volume_above_measured_percent": 6.1, "vCPU_hours": 4.3, "longest_run": "Our DFT code, HSE06 relaxation (40 atoms, 4 k-points, 6 steps): 4.5 min on 32 vCPUs (Intel Xeon)"}, {"method": "HSE06+D3", "program": "our DFT code", "values": {"formation energy": -1.164}, "volume_above_measured_percent": -6.4, "vCPU_hours": 3.5, "longest_run": "Our DFT code, HSE06+D3 relaxation (40 atoms, 4 k-points, 6 steps): 2.8 min on 32 vCPUs (AMD EPYC)"}, {"method": "HSEsol", "program": "our DFT code", "values": {"formation energy": -1.176}, "volume_above_measured_percent": -2.2, "vCPU_hours": 24, "longest_run": "Our DFT code, HSEsol relaxation (40 atoms, 4 k-points, 7 steps): 35 min on 32 vCPUs (AMD EPYC)"}, {"method": "PBE0", "program": "our DFT code", "values": {"formation energy": -1.206}, "volume_above_measured_percent": 5.8, "vCPU_hours": 4.4, "longest_run": "Our DFT code, PBE0 relaxation (40 atoms, 4 k-points, 6 steps): 4.4 min on 32 vCPUs (AMD EPYC)"}, {"method": "r²SCAN0", "program": "our DFT code", "values": {"formation energy": -1.307}, "volume_above_measured_percent": 2.4, "vCPU_hours": 4.4, "longest_run": "Our DFT code, r²SCAN0 relaxation (40 atoms, 4 k-points, 6 steps): 5.6 min on 32 vCPUs (AMD EPYC)"}, {"method": "r²SCANh", "program": "our DFT code", "values": {"formation energy": -1.231}, "volume_above_measured_percent": 2.5, "vCPU_hours": 2.6, "longest_run": "Our DFT code, r²SCANh relaxation (40 atoms, 4 k-points, 5 steps): 2.3 min on 32 vCPUs (AMD EPYC)"}, {"method": "HSE06, corrected for spin–orbit coupling", "program": "our DFT code", "structure_from": "HSE06", "spin_orbit_shift_from": {"formation energy": "r²SCAN+SOC in our DFT code"}, "values": {"formation energy": -1.175}, "vCPU_hours": 2.8, "longest_run": "Our DFT code, HSE06+SOC single point (40 atoms, 4 k-points): 4.5 min on 32 vCPUs (AMD EPYC)"}]}, "without_a_value": [{"methods": ["r²SCAN in ABINIT"], "why": "It gave no result. Our own script stopped ABINIT's run of band energies, because its log had been silent for 30 minutes. But ABINIT logs only the first k-point of such a run, so it was probably still working. That is listed as an error, though the stop was ours."}, {"methods": ["OFR2 in VASP"], "why": "Our set-up doesn't run it."}], "notes_on_the_results": {"notes_on_several_methods": [{"methods": ["LDA", "BLYP", "revPBE", "RPBE", "revTPSS"], "note": "Its relaxation moved far from the starting structure, so its bonding may differ from the real crystal's."}, {"methods": ["r²SCAN", "r²SCAN+D3", "r²SCAN+D4", "r²SCAN+rVV10", "r²SCAN+rVV10, corrected for spin–orbit coupling", "r²SCAN, corrected for spin–orbit coupling"], "note": "r²SCAN binds monovalent Cu in halides too weakly against divalent Cu and the metal."}]}}